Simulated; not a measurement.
{"formula": "Ag6SiO4(SeO4)", "space_group": "I4_1/amd", "property": "point defect", "of": {"defect": "Pr on Ag's site", "site": ["Ag", "8e", 0, 0.25, 0.111]}, "method": {"name": "r²SCAN supercell at one k-point, searched from several starting structures in PBEsol, corrected for its size, and set against HSE06's band edges, with the 4f electrons of Pr held in the core, as many as Pr³⁺ has", "program": "VASP 6.6.1, with our DFT code for the band edges and the permittivity, and pydefect 0.10.1 for the correction", "known_error": "This sort of defect wasn't checked systematically, but donors' levels deeper than 0.1 eV were 0.4 eV from measured ones on average, and anion vacancies' 0.6 eV; any level at which the 4f shell of Pr gains or loses an electron is missing, and so is any charge that needs one; formation energies were 0.5 eV off for Schottky and Frenkel pairs, nearly all in halides, and a like calculation of neutral oxygen vacancies was 0.8 eV off; those tests had no host whose gap r²SCAN closes."}, "notes": ["Charges from +2 to 0 were calculated, in a supercell of 64 atoms whose images lie 9.9 Å apart. There, at one mean-value k-point, away from Γ, VASP relaxed eleven defect structures with PBEsol, and then, with r²SCAN, the best at each charge that the defect held. A relaxation stops, often at its first step in the second functional, once it is predicted to gain under 4 meV more in the first or 8 meV in the second, and that gain is counted. One that runs out of steps may have up to 50 meV left. The size correction (after Kumagai and Oba) uses a static permittivity of 8.2 to 9.0 by axis, from our DFT code's perturbation theory with r²SCAN. That functional gives this crystal next to no gap, so the permittivity is a rough one, from a coarse k-mesh that avoids the points of high symmetry. Of two sites it is on the one that is lowest at a charge of +2, by 0.34 eV in PBEsol. Its other charges were started only there, and on another site its levels may differ.", "The 4f electrons of Pr are held in the core, so any band edge, level or trapping that they would bring is left out.", "The remaining notes are on the crystal's structure and ground state.", "r²SCAN puts Cu's and Ag's filled d levels too high, so such a compound's gap is typically 0.8 to 1.5 eV too narrow, and can close."], "caution": "Some of these results are doubtful; see the notes after them.", "structure": {"origin_choice": 2, "cell": {"a": 7.024, "c": 18.122}, "sites": [["Ag", "8e", 0, 0.25, 0.111], ["Ag", "16f", 0.2022, 0, 0], ["Si", "4a", 0, 0.75, 0.125], ["Se", "4b", 0, 0.25, 0.375], ["O", "16h", 0, 0.057, 0.4268], ["O", "16h", 0, 0.0577, 0.8231]], "relaxed_in": "r²SCAN", "starting_structure": "a guess, made by putting other elements into another crystal's structure, and relaxing or resizing it with learned potentials"}, "values": {"host_band_gap_eV": 0.81, "stable_charges": [2, 1], "further_charges_may_be_stable": true, "transition_levels": [{"charges": "+2/+1", "above_valence_band_eV": null, "below_conduction_band_eV": null}], "formation_energy_with_fermi_level_at_valence_band_top_eV": {"+2": 1.9, "+1": null}, "formation_energy_with_fermi_level_in_mid_gap_eV": 2.71, "growth_for_these_energies": {"chemical_potentials_from_elements_at_0_K_eV": {"Pr": -9.05, "Ag": -0.01}, "in_equilibrium_with": ["solid Ag₃O from the Materials Project", "solid SiO₂ from the Materials Project", "solid Ag₂SeO₃ from the Materials Project", "solid Pr₂Si₂O₇ from the Materials Project"]}}, "ground_state": {"method": "r²SCAN", "program": "our DFT code", "energy_above_hull_meV_per_atom": 0, "magnetic_order": "none"}, "notes_on_the_results": {"notes": ["Aligned by the mean electrostatic potential, HSE06's valence-band top lies 0.68 eV below r²SCAN's, and its conduction-band bottom 0.12 eV above r²SCAN's, whose gap is 0.01 eV with the supercell's settings. Since its bands meet or nearly do, r²SCAN's edges needn't be the same states as HSE06's, so whatever rests on them is rough. Unless it is said below, a deep level stays put while those edges move, so its depth changes by that edge's shift.", "The level (+2/+1) isn't settled: at a charge of +1, no state was found that holds its electron, but with a calculated band mass of 0.88 free-electron masses that would be bound too tightly for a hydrogen-like model. It isn't known whether the defect can turn negative.", "At a charge of +2, it has 4 O at 2.35 to 2.39 Å, where Ag had 4 O at 2.47 Å.", "By these energies the crystal can't form from O₂ at 1000 K and 1 bar (−1.10 eV for O), so the growth that needs the least of that gas is taken, whether or not it is the best. The competing phases have Pr only as trivalent, so a real phase with another valence could raise the defect's least cost.", "These further numbers aren't settled. With a calculated band mass of 0.88 free-electron masses, a hydrogen-like model would bind the electron at a charge of +1 by roughly 0.62 eV, though it doesn't hold for so tight an orbit.", "Whether a charge more negative than +1 is stable isn't known, since that turns on an energy that this method can't give.", "These numbers aren't settled, and are only for information. With the Fermi level at the valence-band top, the formation energy came out at 2.46 eV or less at a charge of +1 and 3.12 eV or less at 0. A bound isn't a run's energy, but that of the next charge with a weakly bound carrier added.", "With so narrow a gap in r²SCAN the bands are far from parabolic, so the band mass is rough, and so is a shallow level's depth. Only the nearest neighbours are listed, so longer bonds may be left out."]}, "run_times": {"this_property": ["Our DFT code, r²SCAN single point (32 atoms, 32 k-points): 19 s on 4 vCPUs (AMD EPYC).", "Our DFT code, HSE06 single point, 2 runs (32 atoms, 32 k-points): 2.8 to 3.0 min each on 16 vCPUs (AMD EPYC).", "Our DFT code, HSE06 single point with band energies (32 atoms, 32 k-points, bands at 3 k-points): 2.7 min on 32 vCPUs (AMD EPYC).", "Our DFT code, r²SCAN single point with band energies (32 atoms, 75 k-points, bands at 4 k-points): 11 s on 16 vCPUs (AMD EPYC).", "Our DFT code, r²SCAN DFPT permittivity and Born charges with their ground state (32 atoms, 3×3×3 k-mesh): 12 min on 16 vCPUs (AMD EPYC).", "Our DFT code, r²SCAN DFPT Γ-point phonons with their ground state (32 atoms, 3×3×3 k-mesh): 43 min on 16 vCPUs (AMD EPYC).", "pydefect, finite-size charge corrections, 7 runs: 2 to 3 s each on 4 vCPUs (AMD EPYC), summing to 19 s.", "Its runs, timed or not, include those on the perfect crystal, and any on an element, but not those behind its hull of competing phases."]}}